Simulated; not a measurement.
{"formula": "Ca6IrZn", "space_group": "Amm2", "property": "orbital make-up of the electronic states", "method": {"name": "r²SCAN, with Löwdin's projections of the states", "program": "our DFT code", "known_error": "In our tests on 61 crystals, our DFT code and VASP agreed within 0.05 eV on a centre and 1 point on a share nine times in ten, but another choice of orbitals often changes a share by 10 to 60% of itself, and typically moves a centre by 0.1 eV, or by 0.3 for an early metal's d and 0.7 for a metal's p."}, "notes": ["Our DFT code projects the states on free atoms' orbitals, made orthogonal by Löwdin's method, and our own script averages over energy, so counts and shares are approximate.", "A shell's centre is the mean energy of the middle 80% of its filled states, over all its element's atoms, and its marks are the means around their 10% and 90% points. Its count includes its share of the bonds, so a formally empty shell has one too.", "In our tests against measurement (in arXiv:1505.05245 and arXiv:2007.11150), r²SCAN put the d states of Zn and Cd 1.6 to 3.2 eV too high.", "Energies are from the Fermi level, and states are counted down to −12 eV, or −17 for Zn 3d. A shell may have gaps between its marks, so its centre is a mean and needn't be a level. Weight in a distant band can pull a mark far out, and the centre too.", "Densities of states are of both spins, and are converged to about 5%, except beside narrow peaks and in dips. Those at the Fermi level are averaged over about 0.1 eV, so beside a steep edge they take in its tail.", "The empty d shell of Ca is projected on for the shares, and not for the counts.", "The d shell of Ca is wide enough to take in part of the neighbours' states, so its weight at the Fermi level can be too high.", "These states are calculated without spin–orbit coupling, which would split Ir 5d."], "caution": "Some of these results are doubtful; see the notes after them.", "values": {"filled_shells": {"Ir 5d": {"electrons_per_atom": 8.9, "centre_eV": -2.01, "lower_mark_eV": -2.4, "upper_mark_eV": -1.5}, "Zn 3d": {"electrons_per_atom": 10.0, "centre_eV": -7.33, "lower_mark_eV": -7.4, "upper_mark_eV": -7.3}}, "states_at_the_fermi_level_per_eV_per_atom": 0.67, "mean_states_per_eV_per_atom_in_ranges_from_the_fermi_level": {"−1.5 to 0 eV": 0.53, "−0.3 to 0 eV": 0.49, "0 to 0.3 eV": 0.86, "0 to 1.5 eV": 0.98}, "shares_at_the_fermi_level_percent": {"Ca 3d": 55, "Ir 5d": 4, "the rest": 41}, "states_at_the_fermi_level_per_eV_per_atom_of_its_element": {"Ca 3d": 0.49, "Ir 5d": 0.19, "Zn 3d": 0.006}}, "structure": {"cell": {"a": 9.519, "b": 4.141, "c": 12.856}, "sites": [["Ca", "2a", 0, 0, 0], ["Ca", "2b", 0.5, 0, 0.1526], ["Ca", "4c", 0.1726, 0, 0.737], ["Ca", "4c", 0.3005, 0, 0.4382], ["Ir", "2a", 0, 0, 0.3448], ["Zn", "2b", 0.5, 0, 0.833]], "relaxed_in": "r²SCAN", "starting_structure": "a calculated one from the Open Quantum Materials Database"}, "ground_state": {"method": "r²SCAN", "program": "our DFT code", "energy_above_hull_meV_per_atom": 22, "magnetic_order": "ferromagnetic", "kind_of_order_is_decided_in_this_method": false}, "notes_on_the_results": {"notes": ["Within 1.5 eV of the Fermi level the density of states, per eV and atom and averaged over about 0.1 eV, is highest (1.13) at +1.20 eV. Within 1.5 eV of the Fermi level it is lowest (0.34) at −1.05 eV.", "The rest of the states lies in shells that aren't named, such as most elements' outer s, or in no orbital, as between the atoms. At the Fermi level it is so large that the named shells are a poor description. Most metals' empty p shells aren't projected on, so their neighbours' counts and shares take in part of that weight.", "The remaining notes are on the crystal's structure and ground state.", "DFT often gives a metal weak moments that the real one lacks, so this one's may not be real."]}, "run_times": {"this_property": ["Our DFT code, r²SCAN single point with density of states, 2 runs (8 atoms, 324 k-points, 2,023-point k-mesh for the density of states, spin-polarised): 3.3 min each on 16 vCPUs (AMD EPYC).", "Of these, the runs added for the analysis of the shells (methods run: r²SCAN) used 53 vCPU-minutes.", "Of these, the runs added for the analysis of the Fermi level (methods run: r²SCAN) used 53 vCPU-minutes.", "A calculation may also rest on runs that weren't added for it."]}}